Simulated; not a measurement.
{"formula": "Cu2HgSnTeS3", "space_group": "Cm", "property": "surface energy and work function", "of": {"face": "(1 1 0)", "terminations": ["half a plane of Te, with Cu at 0.79 Å beneath it as cut", "half a plane of Te, with Hg at 0.57 Å beneath it as cut"]}, "method": {"name": "r²SCAN on a slab", "program": "dft", "known_error": "In our r²SCAN tests, work functions were 0.2 eV too low on average and up to 0.7 (37 faces of 16 crystals), and five elements' mean surface energies within 21% of measurement; compounds' are untested."}, "notes": ["The surface stress is rough: in our test on one face of a metal, it went from 0.8 to 1.9 N/m with the mesh and the thickness.", "The cut leaves half of one plane on each side, and a face that ends in a whole plane can have very different values.", "The slab's two sides differ, so its energy and stress are their means, and any pair of numbers is in the order of the terminations.", "The slab is bare and stoichiometric. A learned potential (PET-OMat) chose its cut and starting positions, from which r²SCAN relaxed it, with its middle held. A reconstruction may have been missed, and no other thickness was tried.", "The values leave out spin–orbit coupling.", "The remaining notes are on the crystal's structure and ground state.", "r²SCAN puts Cu's and Ag's filled d levels too high, so such a compound's gap is typically 0.6 to 1.1 eV too narrow, and can close."], "caution": "Some of these results are doubtful; see the notes after them.", "structure": {"cell": {"a": 8.133, "b": 8.127, "c": 6.918, "beta": 125.11}, "sites": [["Cu", "4b", 0, 0.2234, 0], ["Hg", "2a", 0.4889, 0, 0.4655], ["Sn", "2a", 0.9668, 0, 0.4674], ["Te", "2a", 0.3774, 0, 0.7744], ["S", "2a", 0.8794, 0, 0.7538], ["S", "4b", 0.3453, 0.2612, 0.1969]], "relaxed_in": "r²SCAN", "starting_structure": "a calculated one from the Open Quantum Materials Database", "slab": {"atoms": 48, "thickness_A": 15.4, "surface_cell": {"a": 5.75, "b": 12.64, "gamma": 89.5}}}, "values": {"mean_surface_energy_J_per_m2": 0.44, "work_function_eV": [5.42, 4.9], "mean_tensile_surface_stress_averaged_over_directions_N_per_m": 0.7, "outer_atoms_move_out_from_slab_middle_A": [{"Te": 0.01}, {"Te": -0.09}]}, "ground_state": {"method": "r²SCAN", "program": "dft", "energy_above_hull_meV_per_atom": 70, "magnetic_order": "none"}, "notes_on_the_results": {"notes": ["Relaxing forms new Te–S bonds of 2.49 Å.", "It moves Hg atoms by up to 1.7 Å, so the values are of a face that has rearranged, and may no longer end as it was cut.", "The cut breaks 2.8 Cu–S (2.33 Å), 2.8 Cu–Te (2.59 Å), 2.8 Hg–S (2.61 Å), 1.4 Hg–Te (2.76 Å) and 1.4 Sn–Te (2.74 Å) bonds per nm², for the two new faces together.", "Another cut of this face gives 0.35 J/m², as the mean of its two sides.", "Another cut of this face gives 0.46 J/m², as the mean of its two sides."]}, "run_times": {"this_property": ["The learned potential PET-OMat, first guess at the structure, which DFT may not use (8 atoms): 8 s on 4 vCPUs (Intel Xeon).", "The learned potential PET-OMat, screening and relaxations of candidate slabs, 3 runs (at most 112 atoms): from 62 s (1 face) to 2.8 min (13 faces) on 16 vCPUs, summing to 4.9 min.", "r²SCAN relaxation in a fixed cell (24 atoms, 49 k-points, cell with vacuum, 6 steps): 7 s on one H100 GPU.", "r²SCAN relaxation in a fixed cell, 5 runs (cell with vacuum): from 47 s (24 atoms, 36 k-points, 6 steps) to 3.9 min (48 atoms, 21 k-points, 9 steps) on 16 vCPUs (AMD EPYC), summing to 9.9 min.", "r²SCAN single point, 10 runs: from 29 s (8 atoms, 1,200 k-points) to 2.9 min (48 atoms, 48 k-points, cell with vacuum) on 16 vCPUs (AMD EPYC), summing to 14 min.", "r²SCAN single point (8 atoms, 1,024 k-points): 4 s on one H100 GPU.", "r²SCAN single point with band energies, 2 runs (cell with vacuum): 87 s (24 atoms, 100 k-points, bands at 38 k-points) and 3.4 min (48 atoms, 48 k-points, bands at 17 k-points) on 16 vCPUs (AMD EPYC).", "Together these used 9.1 vCPU-hours and 10 s of an H100.", "These runs were for 6 cuts of its faces together."]}}